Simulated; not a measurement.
{"formula": "Cs3AuF2", "space_group": "Pmc2_1", "property": "effective masses", "method": {"name": "r²SCAN+rVV10 without spin–orbit coupling or phonons, as the bare bands' conductivity masses, averaged over each edge's carriers at 300 K", "program": "The DFT code and BoltzTraP2 26.3.1", "known_error": "In our tests against HSE06 with spin–orbit coupling, r²SCAN's mean masses were 8% off for the electrons of 12 semiconductors and 13% off for the holes of nine, which were mostly too light."}, "notes": ["A carrier's mass is the harmonic mean over directions.", "The distance to the next band is the least at one k-point, among the states within 0.1 eV of the edge.", "Spin–orbit coupling on its heavy atoms can change the masses markedly.", "Coordinates of k are in the reciprocal axes of the conventional cell.", "The remaining notes are on the crystal's structure and ground state.", "In our tests on compounds of Rh, Ir, Pd, Pt or Au with oxygen or a halogen, the gap in r²SCAN+rVV10 was typically 30 to 50% narrower than HSE06's, which may itself be too wide.", "With spin–orbit coupling a gap in r²SCAN+rVV10 is usually too narrow, so it needn't be nearer the real one than the gap without."], "structure": {"cell": {"a": 4.072, "b": 12.501, "c": 7.431}, "sites": [["Cs", "2a", 0, 0.0894, 0], ["Cs", "2a", 0, 0.3167, 0.3502], ["Cs", "2b", 0.5, 0.4038, 0.8523], ["Au", "2b", 0.5, 0.1405, 0.6127], ["F", "2a", 0, 0.4973, 0.5992], ["F", "2b", 0.5, 0.2383, 0.1133]], "relaxed_in": "r²SCAN+rVV10", "starting_structure": "a calculated one from the Alexandria database"}, "values": {"electron_mass_mₑ": 0.57, "electron_masses_by_direction_mₑ": {"along a": 0.24, "along c": 0.92, "along b": 18}, "electron_density_of_states_mass_mₑ": 1.1, "effective_density_of_conduction_states_at_300_K_per_cm3": 2.9e+19, "conduction_bottom_at": "zone-boundary point k = (0.5, 0.5, 0)", "distance_to_the_next_conduction_band_eV": 0.48, "hole_mass_mₑ": 1.1, "hole_masses_by_direction_mₑ": {"along a": 0.39, "along c": 5.7, "along b": 21}, "hole_density_of_states_mass_mₑ": 2.1, "effective_density_of_valence_states_at_300_K_per_cm3": 7.6e+19, "valence_top_at": "zone-boundary point k = (0.5, 0, 0)", "distance_to_the_next_valence_band_eV": 0.02}, "ground_state": {"method": "r²SCAN+rVV10", "program": "dft", "energy_above_hull_meV_per_atom": 56, "magnetic_order": "none"}, "run_times": {"this_property": ["r²SCAN+rVV10 single point with band energies, 6 runs (12 atoms, 24 k-points): from 11 s (bands at 36 k-points) to 70 s (bands at 320 k-points) on 16 vCPUs (Intel Xeon), summing to 3.6 min.", "BoltzTraP2, band interpolation and Boltzmann transport (12 atoms, 4 bands, 510 irreducible k-points): 11 s on 4 vCPUs (AMD EPYC).", "Together these used 59 vCPU-minutes."]}}